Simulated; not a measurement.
{"formula": "CrMnInC", "space_group": "P-3m1", "property": "altermagnetism and spin splitting", "method": {"name": "r²SCAN", "program": "dft", "known_error": "Its classing of a given order agreed with a second analysis for all 137 antiferromagnets in our tests, so it is as sure as the calculated order and structure."}, "notes": ["The remaining notes are on the crystal's structure and ground state.", "r²SCAN puts the magnetic metals Cr, Fe and Co too low in energy beside many of their compounds, so one that has been made can seem unstable, most of all where that element is among its competing phases.", "r²SCAN can give a metal moments that are too large, or that the real one lacks, and can choose the wrong order."], "structure": {"cell": {"a": 3.058, "c": 13.204}, "sites": [["Cr", "2d", "1/3", "2/3", 0.0751], ["Mn", "2d", "1/3", "2/3", 0.4259], ["In", "2d", "1/3", "2/3", 0.7475], ["C", "1a", 0, 0, 0], ["C", "1b", 0, 0, 0.5]], "relaxed_in": "r²SCAN", "starting_structure": "a calculated one from the Open Quantum Materials Database"}, "values": {"is_altermagnet": false, "largest_spin_moment_within_a_sphere_μB": 2.57}, "ground_state": {"method": "r²SCAN", "program": "dft", "energy_above_hull_meV_per_atom": 12, "magnetic_order": "antiferromagnetic"}, "notes_on_the_results": {"notes": ["In the calculated order, spins are parallel out to 2.63 Å, and opposed in all of the Cr–Cr pairs at 2.66 Å and in none at 3.06 Å. The real crystal's pattern can be another.", "It isn't an altermagnet, since a translation takes one spin's atoms to the other's, which makes the two spins' bands the same at every k-point. None of the orders that were searched is one."]}}